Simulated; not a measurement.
{"material": "amorphous As₁₆Te₅₈Se₂₆", "family": "selector and phase-change alloys", "design": {"base": "Te", "second": "Se", "second_percent": 26, "third": "As", "third_percent": 16, "fourth": null, "fourth_percent": 0}, "nominal_atomic_percent": {"As": 16.0, "Se": 26.0, "Te": 58.0}, "method": "A learned potential (a NEP) made 4 melts of about 100 atoms at 1400 K. The DFT code then cooled them on r²SCAN+rVV10's own forces, from 1200 to 300 K at 14 K/ps under 0.3 GPa, at Γ, with large-core PAW datasets, a cutoff of 300 eV, a smearing of 0.15 eV, steps of 10 fs and a loose convergence of the electrons. It then relaxed the atoms and the volume at 0 K, with its usual datasets. The load was chosen to bring six trial glasses near their measured densities when a learned potential cooled them. So fast a quench leaves more disorder than a real glass has, and the composition may really crystallise or unmix. The DFT code calculated the cells in r²SCAN+rVV10 at Γ, without spin. A cell counts as relaxed if no force is over 0.15 eV/Å. A learned potential proposes how the ions follow a strain or a field, and directions in which it slides are pinned. That can leave one cell's modulus a fifth too high. The moduli are Voigt's averages, an upper bound. Neighbours are counted within 0.4 Å of the sum of their covalent radii but not across four-membered rings, and their means are over the atoms. The mean bond length averages each kind of bond's median. The formation energy is from the elements' crystals, in the same build and at the same cutoff but on their own k-meshes, with no correction. The electrons' responses are plain r²SCAN's. ε∞ and the Born charges are by perturbation theory, on a shifted 2×2×2 mesh. The spectrum is the DFT code's, of independent electrons on a 2×2×2 mesh, with the empty bands raised by HSE06's shift. Tauc's line is fitted where α is 100,000 to 400,000 per cm. The index is at 1550 nm, from that spectrum alone. The index leaves out the defects' absorption, below the Tauc gap or under 0.25 eV in r²SCAN. From that cut up to the foot of the range of Tauc's fit, or to 0.2 eV above the cut if that is higher, ε₂ is capped by a curve of Tauc's form, (1 − cut/E)², which is scaled to meet the spectrum there, so that ε₂ falls to zero with no step. That shape is a choice. The index's standard error holds the cut and the cap still. A nearly gapless cell's index can be a fifth from the others'. In plain r²SCAN the mean gap of the cells is 0.68 eV at Γ, but 0.57 eV on the spectrum's mesh, so a gap at Γ can overstate a cell's band gap.", "check_against_measurements": "None of these values has been checked against measurements.", "density_g_per_cm3": {"mean": 5.248, "standard_error": 0.01, "cells": 4}, "youngs_modulus_gpa": null, "refractive_index": {"mean": 3.926, "standard_error": 0.014, "cells": 4}, "static_dielectric_constant": {"mean": 24.454, "standard_error": 1.166, "cells": 4}, "tauc_gap_ev": {"mean": 0.827, "standard_error": 0.013, "cells": 4}, "mean_coordination": {"mean": 2.33, "standard_error": 0.044, "cells": 4}, "mean_bond_length_angstrom": {"mean": 2.646, "standard_error": 0.006, "cells": 4}, "formation_energy_ev_per_atom": {"mean": 0.073, "standard_error": 0.003, "cells": 4}, "reuss_lower_bound_on_youngs_modulus_gpa": null, "neighbours": {"As": {"As": {"number": 0.156, "median_distance_angstrom": 2.493}, "Se": {"number": 1.406, "median_distance_angstrom": 2.417}, "Te": {"number": 1.453, "median_distance_angstrom": 2.659}}, "Se": {"As": {"number": 0.865, "median_distance_angstrom": 2.417}, "Se": {"number": 0.135, "median_distance_angstrom": 2.384}, "Te": {"number": 1.0, "median_distance_angstrom": 2.591}}, "Te": {"As": {"number": 0.401, "median_distance_angstrom": 2.659}, "Se": {"number": 0.448, "median_distance_angstrom": 2.591}, "Te": {"number": 1.44, "median_distance_angstrom": 2.811}}}, "spectrum": {"note": "Near and below the gap it includes the defect states that so fast a quench leaves. There one cell's transition can dominate, and so coarse a mesh can exaggerate it.", "photon_energy_ev": [0.3, 0.8, 1.3, 1.8, 2.3, 2.8, 3.3, 3.8], "epsilon_2": [0.0, 0.536, 5.249, 11.733, 15.131, 15.271, 14.052, 11.616]}, "each_cells_hse06_gap_between_levels_at_gamma_ev": [1.115, 1.064, 0.813, 0.91], "hse06_shift_of_the_spectrum_ev": 0.352, "each_cells_refractive_index": [3.943, 3.955, 3.893, 3.914], "notes_on_the_results": {"why_null": "Values of youngs_modulus_gpa and reuss_lower_bound_on_youngs_modulus_gpa that aren't known to be sound are left out.", "remarks": ["HSE06's highest filled and lowest empty levels at Γ may be a defect's.", "HSE06's shift is how much further apart it puts the six levels on each side of the gap, on average, than r²SCAN does.", "Tauc's line is fitted to the cells' mean r²SCAN spectrum of independent electrons, raised by HSE06's shift, where α is 100,000 to 400,000 cm⁻¹.", "The cells that have a spectrum have a mean density of 5.248 g/cm³.", "The index depends on the place and the shape of its cut. With a linear ramp from 0.2 eV below the cut to 0.2 eV above it, in place of the cap, it would be 3.976."]}, "run_times": ["melt and quench on a learned NEP in LAMMPS, and an anneal on PET-MAD-S 1.6, of which only 4 hot melts are used here, 6 runs (100 atoms): 1,124 to 1,530 s each on 4 vCPUs (AMD EPYC).", "r²SCAN+rVV10 dynamics in the DFT code, for one of a quench's four stages, 16 runs (100 atoms): 191 to 358 s each on one H100.", "r²SCAN+rVV10 relaxation, 4 runs (100 atoms): 614 to 1,235 s each on 8 vCPUs (Intel Xeon).", "r²SCAN optical spectrum and HSE06 levels in the DFT code, 4 runs (100 atoms): 185 to 362 s each on 16 vCPUs (AMD EPYC, Intel Xeon).", "r²SCAN+rVV10 elastic constants in the DFT code, with the ions' moves proposed by the learned potential PET-MAD-S 1.6, 4 runs (100 atoms): 264 to 507 s each on 16 vCPUs (AMD EPYC, Intel Xeon).", "r²SCAN response to a field in the DFT code, 4 runs (100 atoms): 25 to 37 s each on one H100.", "r²SCAN+rVV10 force constants in the DFT code, along moves proposed by the learned potential PET-MAD-S 1.6, 4 runs (100 atoms): 173 to 341 s each on 16 vCPUs (AMD EPYC, Intel Xeon)."]}